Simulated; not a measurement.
{"formula": "C10H9ClN2O6", "space_group": "P-1", "property": "relaxed structure and formation energy", "method": {"name": "r²SCAN+rVV10", "program": "dft", "known_error": "On molecular and organic crystals with hydrogen in our tests, none with a Hubbard U, it put 14 formation energies 0.1 eV per atom below their measured enthalpies, and made volumes 5% too small, on average. Its competing phases and elements may have used any of our builds. Put on one zero, their energies agreed within 0.13 meV per atom in nine of ten, but about one magnetic run in fifty ended in another state."}, "notes": ["The hull is built from a list of measured and predicted phases of these elements, in the same method. Most of those were relaxed by a learned potential and then loosely by DFT, which in a few left the potential's cell as it was.", "The formation energy leaves out zero-point energy, which matters with so much hydrogen.", "The cohesive energy is relative to free atoms, and not to free molecules.", "An organic compound can lie far above the hull and still keep, since its bonds change only over high barriers.", "The groups are judged by their atoms' distances, and leave out bonds to metals.", "A label such as C1 counts that element's sites, in the structure's order.", "The formation energy is relative to graphite, H₂ molecules, O₂ molecules, N₂ molecules and Cl₂ molecules.", "Our list of phases has no other structure of this formula, so none was compared.", "In a crystal of molecules, the gap in r²SCAN+rVV10 was typically 35 to 45% narrower than by G₀W₀ in our tests."], "structure": {"cell": {"a": 4.543, "b": 10.67, "c": 12.772, "alpha": 68.53, "beta": 87.44, "gamma": 90.54}, "sites": [["C", "2i", 0.0464, 0.1692, 0.1374], ["C", "2i", 0.0419, 0.0256, 0.6979], ["C", "2i", 0.1054, 0.0338, 0.1971], ["C", "2i", 0.155, 0.761, 0.8217], ["C", "2i", 0.1571, 0.5657, 0.1973], ["C", "2i", 0.2254, 0.4474, 0.3012], ["C", "2i", 0.2468, 0.9601, 0.6553], ["C", "2i", 0.3074, 0.8269, 0.7188], ["C", "2i", 0.3562, 0.4869, 0.3915], ["C", "2i", 0.4616, 0.2404, 0.3267], ["H", "2i", -0.0172, 0.6233, 0.2184], ["H", "2i", 0.0326, 0.3805, 0.3353], ["H", "2i", 0.0837, 0.5321, 0.1315], ["H", "2i", 0.1948, 0.6565, 0.871], ["H", "2i", 0.1957, 0.5429, 0.4218], ["H", "2i", 0.352, 0.6316, 0.1648], ["H", "2i", 0.3572, 0.0124, 0.5736], ["H", "2i", 0.4156, 0.3986, 0.4624], ["H", "2i", 0.4487, 0.4479, 0.6428], ["O", "2i", 0.139, 0.2522, 0.6428], ["O", "2i", 0.2368, 0.1893, 0.9612], ["O", "2i", 0.2191, 0.8132, 0.4342], ["O", "2i", 0.2825, 0.3601, 0.0139], ["O", "2i", 0.3068, 0.1804, 0.4105], ["O", "2i", 0.4449, 0.3699, 0.2636], ["N", "2i", 0.0188, 0.8332, 0.3704], ["N", "2i", 0.2013, 0.2448, 0.029], ["Cl", "2i", 0.3503, 0.9431, 0.1507]], "relaxed_in": "r²SCAN+rVV10", "before_relaxation": {"source": "a measured one from the Crystallography Open Database", "space_group": "P-1", "cell": {"a": 4.703, "b": 10.783, "c": 12.734, "alpha": 69.48, "beta": 87.75, "gamma": 89.61}, "sites": [["C", "2i", 0.0341, 0.1512, 0.1401], ["C", "2i", 0.0431, 0.0351, 0.6953], ["C", "2i", 0.1009, 0.0203, 0.202], ["C", "2i", 0.165, 0.7777, 0.8222], ["C", "2i", 0.1679, 0.5513, 0.1922], ["C", "2i", 0.2407, 0.4393, 0.297], ["C", "2i", 0.2462, 0.9683, 0.6547], ["C", "2i", 0.3086, 0.8388, 0.7198], ["C", "2i", 0.3717, 0.4834, 0.3837], ["C", "2i", 0.4638, 0.2312, 0.3241], ["H", "2i", 0.0261, 0.6082, 0.2108], ["H", "2i", 0.0665, 0.3848, 0.3302], ["H", "2i", 0.0902, 0.5155, 0.1383], ["H", "2i", 0.2031, 0.6881, 0.8658], ["H", "2i", 0.2316, 0.5332, 0.4117], ["H", "2i", 0.3399, 0.6034, 0.1591], ["H", "2i", 0.341, 0.0102, 0.5839], ["H", "2i", 0.432, 0.4057, 0.4461], ["H", "2i", 0.4628, 0.4599, 0.65], ["O", "2i", 0.1244, 0.2588, 0.6362], ["O", "2i", 0.193, 0.1649, 0.9623], ["O", "2i", 0.2157, 0.811, 0.4391], ["O", "2i", 0.2776, 0.3303, 0.0171], ["O", "2i", 0.3137, 0.175, 0.4057], ["O", "2i", 0.4518, 0.3587, 0.2614], ["N", "2i", 0.0218, 0.8277, 0.3752], ["N", "2i", 0.1805, 0.2201, 0.0309], ["Cl", "2i", 0.3526, 0.9319, 0.1584]]}}, "values": {"formation_energy_eV_per_atom": -0.232, "energy_above_hull_meV_per_atom": 486, "cohesive_energy_eV_per_atom": 4.74, "band_gap_eV": 2.97, "gap_is_direct": false, "least_direct_gap_eV": 3.01, "density_g_per_cm3": 1.67, "volume_Å3_per_atom": 10.27, "magnetic_order": "none", "covalent_groups_of_non_metals_per_formula_unit": {"C10H9ClN2O6": 1}, "dimensions_of_bonding": 0, "is_polar": false, "nearest_neighbours_Å": {"C–H": 1.08, "C–O": 1.21, "O–N": 1.22, "C–C": 1.38, "C–Cl": 1.71}, "neighbours": {"C1 and C2": "2 C at 1.38 to 1.40 Å and 1 N at 1.47 Å", "C3": "2 C at 1.39 and 1.40 Å (116° apart) and 1 Cl at 1.71 Å", "C4 and C7": "1 H at 1.08 Å and 2 C at 1.38 to 1.39 Å (C–C–C 119 to 120°)", "C5 and C9": "3 H at 1.09 Å and 1 C at 1.51 Å", "C6": "1 H at 1.09 Å, 1 O at 1.47 Å and 2 C at 1.51 Å", "C8": "3 C (2 at 1.39 and 1 at 1.49 Å)", "C10": "2 O at 1.21 and 1.33 Å (125° apart) and 1 C at 1.49 Å", "H1, H2, H3, H4, H5, H6, H7, H8 and H9": "1 C at 1.08 to 1.09 Å", "O1, O2, O3 and O4": "1 N at 1.22 Å", "O5": "1 C at 1.21 Å", "O6": "2 C at 1.33 and 1.47 Å (117° apart)", "N1 and N2": "2 O at 1.22 Å (125 to 126° apart) and 1 C at 1.47 Å", "Cl": "1 C at 1.71 Å"}, "lowest_mixture_of_other_formulas": [{"formula": "NH4HCO3", "space_group": "Pccn", "share_of_atoms": 0.357, "formation_energy_eV_per_atom": -0.965, "structure_is_from": "the Materials Project"}, {"formula": "C", "share_of_atoms": 0.268}, {"formula": "NH4Cl", "space_group": "P-43m", "share_of_atoms": 0.214, "formation_energy_eV_per_atom": -0.706, "structure_is_from": "the Materials Project"}, {"formula": "CO2", "space_group": "Pa-3", "share_of_atoms": 0.161, "formation_energy_eV_per_atom": -1.384, "structure_is_from": "the Materials Project"}], "energy_above_that_mixture_meV_per_atom": 486}, "measured": ["Measured at 103 K: a = 4.703 Å, b = 10.783 Å, c = 12.734 Å, α = 69.48°, β = 87.75° and γ = 89.61° (Tai and Sun, Acta Crystallographica E, 2010; COD 2228146). The relaxed volume is 4.8% smaller. In the measured cell, the relaxed fractional coordinates put the farthest atom 0.34 Å from its measured place."], "notes_on_the_results": {"notes": ["DFT reaches this structure both by itself and after a learned potential has taken the relaxation's first steps. No distortion of lower symmetry was looked for, except any that an order of spins or orbitals brings, so the crystal may be unstable against one.", "The strongest bonds, judged by their lengths, form separate C₁₀H₉O₆N₂Cl groups, and the shortest contact between those is H–O at 2.22 Å. Between atoms other than H it is O–Cl at 2.97 Å.", "No moments survive from a start with parallel spins.", "The band gap is indirect, from the zone-boundary point k = (0.5, −0.5, 0) to Γ. The least direct gap lies at the zone-boundary point k = (0.5, 0.5, 0.5). Here k is in the reciprocal axes of the conventional cell."]}, "run_times": {"relaxation_and_ground_state": ["The learned potential PET-MAD, first guess at the structure, which DFT may not use (56 atoms): 39 s on 4 vCPUs (Intel Xeon).", "r²SCAN+rVV10 single point, 2 runs (56 atoms, 16 k-points, spin-polarised): 8 to 13 s each on 16 vCPUs (AMD EPYC).", "r²SCAN+rVV10 relaxation, 5 runs (56 atoms): from 11 s (20 k-points, 2 steps) to 38 s (16 k-points, 15 steps) on 16 vCPUs (AMD EPYC), summing to 95 s.", "r²SCAN+rVV10 single point with band energies, 2 runs (56 atoms, 20 k-points): 19 s (bands at 60 k-points) and 20 s (bands at 79 k-points) on 16 vCPUs.", "Together these used 44 vCPU-minutes."]}}